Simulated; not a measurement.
{"formula": "Ca2Pd5Pt5", "space_group": "Pmmm", "property": "orbital make-up of the electronic states", "method": {"name": "r²SCAN, with Löwdin's projections of the states", "program": "our DFT code", "known_error": "In our tests on 61 crystals, our DFT code and VASP agreed within 0.05 eV on a centre and 1 point on a share nine times in ten, but another choice of orbitals often changes a share by 10 to 60% of itself, and typically moves a centre by 0.1 eV, or by 0.3 for an early metal's d and 0.7 for a metal's p."}, "notes": ["Our DFT code projects the states on free atoms' orbitals, made orthogonal by Löwdin's method, and our own script averages over energy, so counts and shares are approximate.", "A shell's centre is the mean energy of the middle 80% of its filled states, over all its element's atoms, and its marks are the means around their 10% and 90% points. Its count includes its share of the bonds, so a formally empty shell has one too.", "Energies are from the Fermi level, and states are counted down to −12 eV. A shell may have gaps between its marks, so its centre is a mean and needn't be a level. Weight in a distant band can pull a mark far out, and the centre too.", "Densities of states are of both spins, and are converged to about 5%, except beside narrow peaks and in dips. Those at the Fermi level are averaged over about 0.1 eV, so beside a steep edge they take in its tail.", "The rest of the states lies in shells that aren't named, such as most elements' outer s, or in no orbital, as between the atoms. Most metals' empty p shells aren't projected on, so their neighbours' counts and shares take in part of that weight.", "The empty d shell of Ca is projected on for the shares, and not for the counts.", "The d shell of Ca is wide enough to take in part of the neighbours' states, so its weight at the Fermi level can be too high.", "These states are calculated without spin–orbit coupling, which would split Pt 5d."], "structure": {"cell": {"a": 4.418, "b": 5.31, "c": 9.194}, "sites": [["Ca", "1a", 0, 0, 0], ["Ca", "1g", 0, 0.5, 0.5], ["Pd", "1d", 0.5, 0, 0.5], ["Pd", "2q", 0, 0, 0.3317], ["Pd", "2r", 0, 0.5, 0.1673], ["Pt", "1f", 0.5, 0.5, 0], ["Pt", "4v", 0.5, 0.2489, 0.2486]], "relaxed_in": "r²SCAN", "starting_structure": "a calculated one from the Alexandria database"}, "values": {"filled_shells": {"Pd 4d": {"electrons_per_atom": 9.3, "centre_eV": -2.73, "lower_mark_eV": -4.9, "upper_mark_eV": -1.0}, "Pt 5d": {"electrons_per_atom": 9.0, "centre_eV": -3.16, "lower_mark_eV": -5.4, "upper_mark_eV": -0.9}}, "states_at_the_fermi_level_per_eV_per_atom": 0.65, "mean_states_per_eV_per_atom_in_ranges_from_the_fermi_level": {"−1.5 to 0 eV": 1.34, "−0.3 to 0 eV": 0.66, "0 to 0.3 eV": 0.7, "0 to 1.5 eV": 0.41}, "shares_at_the_fermi_level_percent": {"Pt 5d": 47, "Pd 4d": 39, "Ca 3d": 2, "the rest": 12}, "states_at_the_fermi_level_per_eV_per_atom_of_its_element": {"Ca 3d": 0.09, "Pd 4d": 0.61, "Pt 5d": 0.72}}, "ground_state": {"method": "r²SCAN", "program": "our DFT code", "energy_above_hull_meV_per_atom": 30, "magnetic_order": "none"}, "notes_on_the_results": {"notes": ["Within 1.5 eV of the Fermi level the density of states, per eV and atom and averaged over about 0.1 eV, is highest (2.74) at −1.45 eV. It stays above half of that from −1.73 to −0.98 eV, which reaches beyond those 1.5 eV. Within 1.5 eV of the Fermi level it is lowest (0.20) at +1.20 eV."]}, "run_times": {"this_property": ["Our DFT code, r²SCAN single point with density of states, 2 runs (12 atoms, 224 k-points, 1,365-point k-mesh for the density of states): 25 to 31 s each on 16 vCPUs (AMD EPYC).", "Of these, the runs added for the analysis of the shells (methods run: r²SCAN) used 6.7 vCPU-minutes.", "Of these, the runs added for the analysis of the Fermi level (methods run: r²SCAN) used 8.3 vCPU-minutes.", "A calculation may also rest on runs that weren't added for it."]}}